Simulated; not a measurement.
{"formula": "ZnSc2S4", "space_group": "Fd-3m", "property": "the band gap as a Kohn–Sham gap plus an explicit derivative discontinuity", "method": {"name": "the GLLB-SC potential, starting from the crystal as relaxed in r²SCAN", "program": "GPAW 26.7.0", "run_in": "GLLB-SC", "in_general": "Kuisma and colleagues' potential (2010) models exact exchange, and jumps when an electron is added. It runs self-consistently on the ground state's structure, in any antiferromagnetic order, without spin–orbit coupling. Against measured gaps (Tran and Blaha's list, 2017), at measured cells, ours err by 0.35 eV without bias for 29 common s–p semiconductors. They average 0.8 eV too high for 19 wide-gap insulators, and 0.9 too low for four copper(I) compounds. GPAW gives the levels and the discontinuity, and our own scripts find the band edges. Any check in JDFTx uses pseudopotentials from an atomic solver of our own, since it can't read GPAW's files."}, "structure": {"origin_choice": 2, "cell": {"a": 10.491}, "sites": [["Zn", "8a", 0.125, 0.125, 0.125], ["Sc", "16d", 0.5, 0.5, 0.5], ["S", "32e", 0.2545, 0.2545, 0.2545]], "relaxed_in": "r²SCAN", "starting_structure": "a calculated one from the Materials Project"}, "values": {"band_gap_in_GLLB-SC_in_eV": 1.6, "excess_of_the_least_direct_gap_over_the_band_gap_in_GLLB-SC_in_eV": 0}, "notes_on_the_results": {"notes": ["Band gap in GLLB-SC, by GPAW, on the structure that r²SCAN gave: 1.60 eV, direct, at Γ.", "The Kohn–Sham levels lie 1.14 eV apart, and the derivative discontinuity raises the empty ones by 0.46 eV.", "Band gap in r²SCAN itself, by our DFT code in the ground state: 0.93 eV, direct, at Γ."]}, "run_times": {"this_calculation": ["GPAW, GLLB-SC ground state and band-edge search (14 atoms, 4×4×4 k-mesh): 6.3 min on 16 vCPUs (Intel Xeon)."]}}